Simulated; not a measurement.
{"material": "amorphous Sb₂₈Ge₂₃P₁₄Te₃₅", "nominal_atomic_percent": {"Ge": 23.0, "P": 14.0, "Sb": 28.0, "Te": 35.0}, "how_its_cells_were_made": "A learned potential (a NEP) cooled 6 melts of about 100 atoms (starting temperature 1200 K) at 0.7 K/ps, under 0.3 GPa, and another, PET-MAD, annealed them. VASP, in r²SCAN+rVV10 without spin, then relaxed each glass's atoms and volume at 0 K. The melts were cooled under a load, which was chosen to bring six trial glasses near their measured densities. So fast a quench leaves more disorder than a real glass has, and the composition may really crystallise or unmix.", "cell": "Number 6 of 6. One cell's values scatter about the glass's.", "atoms_in_the_cell": {"Ge": 23, "P": 14, "Sb": 28, "Te": 35}, "structure": {"method": "A learned potential's quench, last relaxed in r²SCAN+rVV10 by our DFT code.", "cubic_cell_side_angstrom": 14.332, "positions_angstrom": {"Ge": [[13.37, 4.91, 9.91], [11.5, 11.14, 6.73], [0.82, 3.42, 6.12], [12.51, 13.6, 6.89], [8.11, 11.62, 6.89], [11.17, 3.71, 9.94], [8.22, 7.28, 9.75], [4.55, 1.71, 10.93], [1.05, 3.44, 10.08], [10.96, 8.39, 3.81], [13.35, 6.57, 7.98], [9.58, 5.08, 8.48], [9.38, 8.55, 7.59], [12.75, 4.75, 2.24], [1.33, 0.99, 10.32], [5.17, 9.62, 8.72], [1.96, 8.76, 6.4], [12.14, 4.53, 13.72], [2.26, 6.27, 13.66], [4.18, 7.75, 6.17], [11.49, 2.57, 5.05], [8.35, 5.72, 4.58], [9.77, 6.21, 1.06]], "P": [[10.67, 6.34, 5.13], [13.98, 5.46, 5.89], [8.58, 4.59, 12.87], [4.77, 7.27, 8.39], [7.58, 7.37, 6.28], [3.32, 6.23, 4.58], [6.03, 10.48, 6.67], [12.24, 4.85, 4.68], [6.71, 6.36, 8.03], [6.16, 8.75, 5.3], [9.57, 10.15, 5.83], [10.51, 4.87, 11.9], [11.95, 7.01, 2.08], [10.89, 6.7, 7.24]], "Sb": [[1.45, 2.18, 3.75], [8.75, 12.37, 9.45], [12.54, 13.3, 0.42], [12.99, 1.71, 2.94], [8.59, 13.75, 5.27], [3.31, 11.63, 8.78], [4.03, 12.28, 5.98], [5.95, 7.76, 13.17], [3.0, 1.97, 0.21], [8.95, 10.95, 1.08], [0.8, 10.82, 7.65], [2.65, 4.0, 7.99], [2.87, 10.38, 13.77], [11.2, 1.24, 11.11], [8.77, 1.95, 12.68], [5.94, 13.27, 0.06], [4.23, 7.77, 2.63], [0.9, 7.19, 4.42], [6.1, 3.5, 7.09], [12.57, 8.58, 0.13], [10.89, 7.21, 10.94], [6.14, 1.54, 2.85], [1.84, 14.27, 12.81], [13.84, 9.03, 9.54], [0.19, 11.9, 3.88], [12.35, 12.38, 11.94], [11.81, 10.82, 1.81], [6.93, 2.39, 9.72]], "Te": [[0.05, 10.39, 12.05], [13.74, 13.62, 9.71], [10.1, 0.19, 8.0], [8.87, 12.91, 13.35], [3.41, 8.2, 11.87], [6.8, 5.35, 11.27], [8.35, 7.9, 2.62], [8.84, 3.55, 6.45], [10.42, 2.3, 0.64], [13.32, 2.22, 12.82], [9.99, 8.68, 13.12], [4.12, 12.69, 12.17], [6.33, 13.93, 9.31], [8.96, 3.87, 2.47], [1.38, 13.89, 5.57], [2.89, 10.46, 4.12], [2.95, 3.97, 11.83], [12.0, 13.56, 4.13], [4.6, 3.69, 3.66], [4.83, 5.73, 0.62], [3.13, 0.96, 8.38], [6.1, 0.78, 5.68], [1.69, 6.85, 8.54], [6.99, 9.71, 10.58], [11.21, 10.27, 9.29], [13.02, 9.29, 5.6], [5.51, 10.19, 0.61], [1.09, 4.74, 2.25], [7.35, 12.19, 3.12], [1.68, 8.32, 1.31], [13.08, 2.27, 7.25], [5.7, 1.93, 13.66], [0.88, 12.74, 1.15], [13.78, 6.39, 12.11], [3.88, 14.19, 2.13]]}}, "density": {"method": "The volume that VASP's r²SCAN+rVV10 gave after the learned potential's quench.", "known_error": "It was about 4% under the measured density in 32 chalcogenide glasses and films.", "g_per_cm3": 5.63}, "thermal_conductivity": {"method": "Calculated by the harmonic theory of Allen and Feldman, in r²SCAN+rVV10 without spin, by our plane-wave PAW DFT code. That relaxed the cell's atoms again at its volume, to 0.003 eV/Å, and found its force constants by perturbation theory, at 300 eV and Γ. They were interpolated to 4×4×4 wavevectors. The long-ranged forces of the Born charges are left out in this cell, where the filled and empty levels at that k-point, which may be a defect's, lie within 0.5 eV, and the levels there are smeared by 0.05 eV. A mode's diffusivity sums its couplings to the others by the heat flux, and we gave that sum's delta function a Gaussian's standard deviation of 0.34 meV, which is four spacings of the lower half of the modes. The modes have Bose–Einstein statistics, and the structure is frozen at every temperature. Anharmonicity, the long free paths of sound waves, any electrons' heat and a film's interfaces are left out.", "known_error": "It usually reads low, and it failed its check on changes. For about 35 chalcogenide glasses and films at room temperature, it gave a median of about 0.75 of the measured value, and 0.6 to 1.15 for eight in ten. Most bulk selenides read about 0.7, as did Ge₂Sb₂Te₅, the best-measured film, while one laboratory's films and two Te-rich glasses mostly read high. It followed the changes among bulk Ge–Ga–Se glasses, but among like tellurides it did worse than assuming none. Other temperatures are unchecked, and many such glasses soften or crystallise below 600 K.", "cautions": ["Some of these results are doubtful; see the notes after them."], "at_300_k_w_per_m_k": 0.182, "along_x_y_and_z_at_300_k_w_per_m_k": [0.182, 0.191, 0.174], "by_temperature_w_per_m_k": {"100 K": 0.168, "150 K": 0.177, "200 K": 0.18, "250 K": 0.181, "300 K": 0.182, "400 K": 0.183, "500 K": 0.183, "600 K": 0.184}, "notes_on_the_results": {"cautions": ["In this cell, some interpolated modes away from Γ are imaginary, and are left out."]}}, "run_times": ["r²SCAN+rVV10 relaxation, perturbation theory and Allen–Feldman sums in our DFT code (100 atoms): 712 s on 16 vCPUs (AMD EPYC)."]}